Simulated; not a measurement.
{"material": "amorphous SiO₂/largely crystalline HfO₂ with an oxide layer of 75% Sr and 25% B", "family": "dipole layers between amorphous silica and largely crystalline hafnia", "design": {"dopant": "B", "codopant": "Sr", "share": 75}, "added_cations_1e14_per_cm2": {"B": 1.81, "Sr": 5.44}, "method": "Learned potentials made this structure. NEP89 quenched the two films, and PET-MAD relaxed them, and then, with every mass set to 25 u, melted the middle of the stack at 5000 K, held it at 3200 K for 4.5 ps, cooled it to 1400 K in 9 ps and then to 100 K, and relaxed it. r²SCAN at 500 eV (PAW, Γ point, dipole correction) then relaxed it for up to 12 steps, towards 0.12 eV/Å. Atoms tagged 0 stayed where the potentials put them, and those tagged 2 moved as one body. The undoped stacks' and crystalline oxides' values were calculated beforehand in the DFT code, with the same PAW files. A threshold shift is the vacuum step of a blank, which is the same stack with a layer of HfO₂, less this stack's.", "check_against_measurements": "This method missed its check: for six elements, differences between mean shifts were 0.32 V off, where 0.25 was allowed and predicting no change gives 0.44. That supports a large change's direction, and not its size. The other quantities are unchecked. No measured shift was compared for B. Measured with Sr alone, in other stacks: the most negative of five caps of unknown dose (Kirsch et al., Applied Physics Letters, 2008), whose shifts were 0.25 to 0.6 V in size (Sivasubramani et al., VLSI Symposium 2007).", "limits": "There is no silicon channel, gate metal or fixed charge, and the layer was put at the interface by hand. The potentials have no explicit long-range electrostatics. PET-MAD's energies favour large dipoles more than r²SCAN's do, so it probably exaggerates differences between layers. The slab's free faces can set its gap. The melt's height is fixed by an assumed volume for each oxide, which the added thickness mostly repeats.", "note": "This is one small glass. Its step scatters from glass to glass by 0.6 to 1.2 V, depending on the layer, so only the mean of many is a prediction. A state's shares are as the DFT code divides it among the atoms, and another division would give other shares.", "zero_of_the_shifts": "The blank only adds HfO₂ to HfO₂, which should shift nothing, yet its vacuum step lies 0.26 ± 0.05 V from that of the stack with no layer, for an unknown cause. So the zero of these shifts is unsure by about that much, and those from the blank were mostly more negative than the measured ones.", "threshold_shift_of_all_cells_V": {"mean": -0.932, "standard_error": 0.089, "cells": 127, "mean_from_the_stack_with_no_layer": -0.661}, "r2SCAN": {"vacuum_step_hafnia_less_silica_eV": -1.001, "slab_gap_eV": 4.26, "highest_filled_state_shares": {"O": 0.96, "Si": 0.0, "Hf": 0.04, "Sr": 0.0, "B": 0.0}, "lowest_empty_state_shares": {"O": 0.46, "Si": 0.0, "Hf": 0.5, "Sr": 0.03, "B": 0.0}, "threshold_shift_V": -0.089, "largest_force_left_eV_per_angstrom": 0.107, "dopants": {"B": {"effective_coordination_number": 2.96, "oxygen_bond_angstrom": 1.372, "share_of_its_oxygens_on_Si": 0.17, "share_of_its_oxygens_on_Hf": 0.67}, "Sr": {"effective_coordination_number": 4.92, "oxygen_bond_angstrom": 2.528, "share_of_its_oxygens_on_Si": 0.4, "share_of_its_oxygens_on_Hf": 0.56}}, "Si_O_Si_bridges": 45, "oxygens_on_one_Si": 6, "O_O_bonds": 0}, "structure_from_the_learned_potentials": {"cell_angstrom": [10.5, 10.5, 29.0], "elements": "O O O Si O O Si Si O O O O O O Si O O Si Si O O O Si O O Si Si Si Si O O O Si Si O O O O O O O O O Si O Si O O O O O O Si Si Si O Si O Si O Si O O Si O Si Si O O O O O O O Hf Hf O O O Hf O O O Hf O Hf Hf O O O O Hf O Hf O O Hf O Hf O Hf O O Hf O Hf O O O O O O Hf O O O O Hf Hf Hf O O O O O Hf O Hf O O O Hf Hf Hf O O Hf O Hf O O O O O O O Sr B Sr Sr O O B O Sr O O Sr O O Sr", "tags": "01010100010011000111100111110000001010000111001100110011100000001111001121211112211112222111111121111222212212222111221122211112121121122122112111111111111111111", "positions_angstrom": [[1.491, 1.993, 8.726], [3.592, 1.928, 10.237], [9.067, 2.102, 5.22], [4.607, 9.117, 11.719], [9.126, 8.83, 7.378], [6.404, 5.854, 12.454], [10.117, 4.784, 8.102], [3.852, 3.66, 6.389], [1.049, 8.034, 7.445], [4.572, 8.562, 10.21], [8.272, 7.332, 5.378], [5.706, 0.946, 7.947], [7.404, 2.39, 9.282], [0.261, 10.177, 8.968], [5.2, 6.271, 7.004], [8.322, 10.027, 5.183], [3.523, 3.583, 7.949], [0.552, 1.078, 9.702], [7.863, 5.207, 12.151], [2.217, 4.196, 10.087], [8.968, 6.192, 11.545], [2.605, 4.09, 5.477], [10.39, 8.672, 8.38], [7.992, 8.47, 11.377], [1.549, 5.682, 12.064], [8.63, 3.132, 10.002], [7.452, 9.998, 11.409], [2.556, 5.635, 10.832], [1.323, 4.971, 5.851], [8.034, 4.657, 5.574], [4.728, 7.453, 5.998], [4.507, 6.543, 8.451], [7.152, 0.854, 8.698], [3.943, 8.838, 6.294], [2.481, 7.002, 9.871], [4.949, 4.838, 6.299], [9.666, 4.41, 9.606], [9.481, 3.463, 7.398], [6.614, 1.457, 5.501], [8.233, 0.871, 7.479], [0.058, 4.29, 5.112], [7.252, 10.246, 9.794], [1.346, 0.979, 11.131], [3.709, 7.782, 9.094], [1.112, 4.947, 7.48], [1.286, 8.006, 5.832], [9.772, 1.973, 10.203], [2.953, 2.236, 12.823], [4.82, 10.1, 5.867], [6.773, 6.34, 7.265], [0.006, 1.99, 14.103], [10.027, 7.81, 9.712], [9.26, 3.594, 5.781], [5.319, 1.043, 6.357], [2.768, 2.92, 9.213], [4.399, 7.818, 12.728], [2.925, 1.228, 11.596], [9.29, 6.03, 7.462], [9.034, 8.709, 5.753], [0.013, 8.662, 5.104], [8.076, 6.075, 6.381], [2.578, 8.879, 5.444], [1.52, 6.485, 5.355], [8.101, 0.973, 5.856], [5.951, 9.892, 12.056], [4.808, 6.162, 12.694], [9.43, 7.74, 11.263], [4.106, 5.562, 11.356], [3.565, 8.89, 7.873], [4.25, 2.17, 5.961], [3.408, 10.191, 11.953], [8.328, 0.509, 12.206], [6.934, 5.36, 23.19], [5.555, 3.627, 19.86], [4.222, 5.598, 23.29], [4.712, 8.853, 19.506], [1.64, 3.249, 16.107], [2.525, 3.935, 20.029], [6.307, 6.111, 16.279], [4.338, 1.695, 23.329], [8.246, 0.246, 23.332], [8.89, 0.978, 16.078], [8.526, 4.679, 13.552], [9.755, 9.078, 19.657], [8.768, 3.966, 15.75], [7.003, 7.288, 22.503], [1.44, 3.554, 21.72], [5.3, 7.31, 23.722], [0.02, 3.478, 23.309], [3.148, 8.566, 18.274], [0.44, 5.223, 18.433], [1.815, 3.644, 18.071], [5.378, 6.852, 19.037], [8.953, 2.12, 19.286], [8.502, 3.836, 20.178], [3.14, 1.998, 18.294], [9.596, 9.068, 23.125], [2.795, 6.637, 20.278], [4.232, 5.221, 19.525], [1.578, 7.15, 16.28], [6.85, 4.221, 16.894], [8.062, 8.046, 23.896], [8.349, 6.17, 21.358], [9.212, 5.097, 22.883], [5.729, 1.944, 21.896], [5.131, 1.966, 18.517], [2.752, 2.104, 22.247], [4.932, 5.385, 21.475], [0.873, 10.242, 19.91], [2.368, 5.01, 22.726], [3.017, 10.487, 23.489], [8.521, 9.001, 21.414], [6.424, 3.866, 21.741], [8.646, 0.016, 18.72], [3.405, 9.511, 21.133], [4.988, 3.8, 17.351], [10.295, 6.757, 23.369], [4.211, 8.924, 22.959], [7.157, 7.403, 17.545], [7.394, 0.063, 17.088], [4.669, 3.645, 23.804], [5.53, 0.005, 23.449], [8.057, 3.285, 22.788], [5.614, 1.005, 16.824], [0.289, 7.291, 20.071], [9.279, 5.692, 19.575], [7.948, 5.4, 18.075], [9.423, 1.789, 22.666], [7.405, 2.406, 18.056], [0.244, 0.34, 23.276], [0.374, 8.524, 17.73], [10.162, 2.526, 15.875], [6.866, 0.105, 21.823], [1.688, 6.981, 18.552], [5.527, 0.313, 19.744], [2.915, 7.338, 23.185], [1.725, 0.208, 21.756], [6.003, 9.021, 17.921], [1.332, 6.815, 21.978], [5.836, 8.759, 21.556], [0.3, 1.936, 21.123], [0.111, 5.105, 21.313], [0.874, 8.784, 22.092], [8.277, 1.281, 21.001], [7.898, 8.79, 16.263], [6.655, 3.722, 14.839], [0.582, 3.35, 12.286], [7.939, 4.079, 14.616], [1.782, 0.133, 17.694], [1.707, 7.523, 13.578], [4.142, 5.651, 14.064], [0.924, 9.304, 15.486], [0.88, 8.333, 16.413], [0.111, 2.37, 18.086], [4.098, 6.916, 16.227], [10.401, 8.323, 12.392], [7.912, 3.826, 11.284], [9.541, 10.184, 14.02], [2.981, 5.453, 17.871], [8.513, 7.598, 19.008], [3.993, 3.226, 14.827]]}, "structure_after_r2SCAN": {"cell_angstrom": [10.5, 10.5, 29.0], "elements": "O O O Si O O Si Si O O O O O O Si O O Si Si O O O Si O O Si Si Si Si O O O Si Si O O O O O O O O O Si O Si O O O O O O Si Si Si O Si O Si O Si O O Si O Si Si O O O O O O O Hf Hf O O O Hf O O O Hf O Hf Hf O O O O Hf O Hf O O Hf O Hf O Hf O O Hf O Hf O O O O O O Hf O O O O Hf Hf Hf O O O O O Hf O Hf O O O Hf Hf Hf O O Hf O Hf O O O O O O O Sr B Sr Sr O O B O Sr O O Sr O O Sr", "tags": "01010100010011000111100111110000001010000111001100110011100000001111001121211112211112222111111121111222212212222111221122211112121121122122112111111111111111111", "positions_angstrom": [[1.491, 1.993, 8.726], [3.639, 1.898, 10.173], [9.067, 2.102, 5.22], [4.715, 9.118, 11.688], [9.126, 8.83, 7.378], [6.572, 5.894, 12.408], [10.117, 4.784, 8.102], [3.852, 3.66, 6.389], [1.049, 8.034, 7.445], [4.667, 8.584, 10.171], [8.272, 7.332, 5.378], [5.706, 0.946, 7.947], [7.437, 2.376, 9.297], [0.271, 10.172, 8.974], [5.2, 6.271, 7.004], [8.322, 10.027, 5.183], [3.523, 3.583, 7.949], [0.586, 1.063, 9.717], [8.015, 5.218, 12.114], [2.294, 4.202, 10.093], [9.108, 6.198, 11.495], [2.605, 4.09, 5.477], [10.39, 8.672, 8.38], [8.125, 8.486, 11.377], [1.721, 5.679, 12.09], [8.677, 3.106, 10.013], [7.562, 10.002, 11.411], [2.685, 5.639, 10.827], [1.323, 4.971, 5.851], [8.034, 4.657, 5.574], [4.728, 7.453, 5.998], [4.507, 6.543, 8.451], [7.152, 0.854, 8.698], [3.943, 8.838, 6.294], [2.55, 7.026, 9.91], [4.949, 4.838, 6.299], [9.717, 4.382, 9.605], [9.481, 3.463, 7.398], [6.614, 1.457, 5.501], [8.233, 0.871, 7.479], [0.058, 4.29, 5.112], [7.311, 10.25, 9.795], [1.426, 0.953, 11.12], [3.753, 7.802, 9.099], [1.112, 4.947, 7.48], [1.286, 8.006, 5.832], [9.817, 1.954, 10.229], [3.105, 2.244, 12.761], [4.82, 10.1, 5.867], [6.773, 6.34, 7.265], [0.307, 2.019, 14.005], [10.092, 7.785, 9.69], [9.26, 3.594, 5.781], [5.319, 1.043, 6.357], [2.784, 2.907, 9.205], [4.529, 7.801, 12.677], [3.015, 1.217, 11.561], [9.29, 6.03, 7.462], [9.034, 8.709, 5.753], [0.013, 8.662, 5.104], [8.076, 6.075, 6.381], [2.578, 8.879, 5.444], [1.52, 6.485, 5.355], [8.101, 0.973, 5.856], [6.06, 9.876, 12.051], [4.972, 6.156, 12.629], [9.557, 7.746, 11.254], [4.254, 5.562, 11.293], [3.565, 8.89, 7.873], [4.25, 2.17, 5.961], [3.513, 10.185, 11.919], [8.427, 0.522, 12.208], [7.436, 5.381, 23.081], [6.024, 3.621, 19.777], [4.724, 5.618, 23.181], [5.195, 8.844, 19.408], [2.083, 3.231, 15.988], [3.002, 3.964, 19.898], [6.755, 6.126, 16.179], [4.841, 1.716, 23.221], [8.748, 0.267, 23.223], [9.356, 1.003, 16.045], [8.777, 4.688, 13.458], [10.237, 9.094, 19.556], [9.164, 3.959, 15.629], [7.506, 7.309, 22.395], [1.942, 3.574, 21.612], [5.802, 7.331, 23.614], [0.522, 3.499, 23.2], [3.645, 8.59, 18.142], [0.919, 5.263, 18.322], [2.28, 3.683, 17.955], [5.859, 6.858, 18.926], [9.41, 2.139, 19.186], [8.962, 3.856, 20.075], [3.588, 2.015, 18.184], [10.098, 9.089, 23.016], [3.293, 6.668, 20.157], [4.725, 5.219, 19.403], [2.013, 7.209, 16.169], [7.274, 4.241, 16.835], [8.565, 8.067, 23.788], [8.851, 6.191, 21.25], [9.714, 5.118, 22.775], [6.231, 1.965, 21.788], [5.575, 1.974, 18.435], [3.255, 2.125, 22.139], [5.434, 5.406, 21.366], [1.357, 10.268, 19.804], [2.87, 5.031, 22.618], [3.519, 10.508, 23.38], [9.023, 9.022, 21.306], [6.926, 3.887, 21.633], [9.115, 0.041, 18.641], [3.903, 9.534, 21.021], [5.417, 3.85, 17.327], [10.797, 6.778, 23.261], [4.714, 8.945, 22.85], [7.651, 7.415, 17.427], [7.834, 0.079, 17.034], [5.171, 3.666, 23.695], [6.032, 0.026, 23.341], [8.559, 3.306, 22.679], [6.041, 1.004, 16.746], [0.78, 7.315, 19.978], [9.761, 5.714, 19.47], [8.426, 5.408, 17.961], [9.926, 1.81, 22.558], [7.835, 2.414, 17.971], [0.746, 0.361, 23.168], [0.84, 8.565, 17.656], [10.583, 2.551, 15.79], [7.368, 0.126, 21.715], [2.167, 7.007, 18.456], [6.003, 0.324, 19.628], [3.417, 7.359, 23.076], [2.228, 0.229, 21.647], [6.519, 9.028, 17.854], [1.834, 6.836, 21.869], [6.339, 8.78, 21.448], [0.794, 1.968, 21.01], [0.607, 5.118, 21.194], [1.376, 8.805, 21.984], [8.772, 1.308, 20.902], [8.359, 8.832, 16.149], [7.011, 3.667, 14.8], [0.735, 3.432, 12.225], [8.277, 4.05, 14.544], [2.238, 0.164, 17.609], [1.889, 7.524, 13.575], [4.381, 5.612, 14.01], [1.266, 9.345, 15.393], [1.294, 8.379, 16.33], [0.566, 2.432, 17.997], [4.548, 6.963, 16.116], [10.566, 8.325, 12.344], [7.953, 3.836, 11.264], [9.826, 10.229, 13.949], [3.446, 5.49, 17.75], [9.018, 7.61, 18.885], [4.347, 3.194, 14.728]]}, "run_times": ["melt and quench of 2 cells with the learned potential PET-MAD, 64 runs (161 atoms): 2,542 to 6,473 s each on 4 vCPUs (AMD EPYC, Intel Xeon).", "r²SCAN relaxation, 127 runs (161 atoms): 115 to 875 s each on 16 vCPUs (AMD EPYC, Intel Xeon).", "HSE06 single point, 4 runs (161 atoms): 391 to 465 s each on 16 vCPUs (AMD EPYC)."]}